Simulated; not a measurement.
{"formula": "La6Mg23P", "space_group": "Fm-3m", "property": "phonon spectrum", "method": {"name": "harmonic phonons by finite displacements in r²SCAN", "program": "The DFT code for the forces and phonopy 4.13 for the interpolation, with our own scripts for the force constants and sums", "known_error": "In our tests on crystals that r²SCAN makes metals without moments, the entropy at 298 K was typically 2% from the measured one and at worst 13% too low (13 crystals), the highest optical frequency at Γ, without any longitudinal shift, typically 4% and at worst 14% (14), and the zone's boundary wasn't tested."}, "notes": ["The force constants are from frozen waves at 3 distinct wavevectors, on a superlattice that is at least 20 Å across.", "The electrons are smeared by 0.15 eV, which weakens any anomaly that comes from the Fermi surface.", "The sums over the modes are given whether or not the crystal survives to each temperature, and leave out anharmonicity, thermal expansion and the electrons' part.", "The k-points can move a metal's low modes far: in our tests a denser mesh raised one by half in one metal, and made a large imaginary one real in another.", "An instability that the Fermi surface causes between the calculated wavevectors could be missed, as could a weak one to a uniform strain.", "The Debye temperature is that of a Debye spectrum with the same mean frequency, and can lie far from the usual one, which rests on the sound waves.", "The dispersion's lines are in the reciprocal axes of the conventional cell, and run from Γ up to the wave that doubles the primitive cell. A point with * is interpolated, which is least sure for the lowest branches, and can make a real mode imaginary."], "values": {"has_imaginary_modes": false, "highest_frequency_cm-1": 296, "optical_frequencies_at_gamma_cm-1": [68, 68, 68, 81, 81, 81, 82, 82, 84, 84, 84, 85, 85, 85, 100, 107, 107, 107, 116, 116, 116, 136, 136, 136, 139, 139, 139, 144, 144, 151, 151, 151, 154, 154, 154, 164, 164, 164, 164, 164, 164, 169, 169, 170, 170, 170, 173, 173, 181, 181, 181, 187, 190, 191, 191, 191, 202, 202, 202, 207, 207, 207, 213, 213, 213, 215, 218, 227, 227, 232, 232, 232, 237, 237, 237, 240, 240, 240, 241, 241, 241, 246, 289, 289, 289, 296, 296], "frequencies_at_zone_boundary_cm-1": {"L": [40, 40, 55, 60, 60, 75, 75, 76, 76, 82, 83, 83, 84, 84, 85, 85, 86, 94, 108, 108, 117, 124, 124, 124, 129, 130, 135, 135, 138, 138, 138, 143, 143, 149, 149, 158, 158, 158, 163, 167, 167, 169, 169, 170, 170, 171, 171, 171, 171, 174, 175, 175, 178, 178, 184, 184, 185, 186, 190, 197, 202, 202, 206, 206, 206, 212, 212, 215, 215, 217, 220, 220, 220, 234, 234, 236, 237, 237, 241, 241, 241, 242, 244, 244, 275, 277, 292, 292, 293, 293], "X": [48, 48, 51, 65, 65, 75, 75, 76, 76, 77, 80, 81, 81, 86, 86, 87, 87, 95, 109, 109, 119, 121, 121, 122, 124, 136, 136, 136, 137, 137, 138, 149, 149, 149, 155, 155, 157, 157, 157, 164, 164, 169, 169, 170, 171, 171, 171, 171, 172, 172, 173, 175, 175, 178, 180, 184, 188, 192, 192, 201, 202, 202, 204, 206, 207, 210, 210, 211, 212, 212, 213, 226, 229, 229, 229, 229, 234, 240, 240, 241, 242, 245, 252, 252, 276, 286, 287, 287, 287, 296]}, "dispersion_cm-1": {"(ζ, 0, 0)": {"ζ = 0": [0, 0, 0, 68, 68, 68, 81, 81, 81, 82, 82, 84, 84, 84, 85, 85, 85, 100, 107, 107, 107, 116, 116, 116, 136, 136, 136, 139, 139, 139, 144, 144, 151, 151, 151, 154, 154, 154, 164, 164, 164, 164, 164, 164, 169, 169, 170, 170, 170, 173, 173, 181, 181, 181, 187, 190, 191, 191, 191, 202, 202, 202, 207, 207, 207, 213, 213, 213, 215, 218, 227, 227, 232, 232, 232, 237, 237, 237, 240, 240, 240, 241, 241, 241, 246, 289, 289, 289, 296, 296], "ζ = 1/2*": [33, 33, 44, 65, 65, 72, 76, 76, 80, 81, 81, 82, 83, 85, 85, 85, 85, 98, 108, 108, 109, 120, 123, 123, 130, 130, 131, 138, 138, 138, 139, 147, 151, 151, 154, 154, 155, 160, 160, 164, 164, 165, 169, 169, 169, 170, 172, 173, 173, 173, 174, 180, 180, 182, 182, 186, 187, 189, 189, 201, 201, 201, 207, 207, 207, 209, 212, 216, 218, 218, 218, 224, 224, 226, 228, 236, 236, 239, 240, 240, 241, 242, 247, 247, 263, 288, 288, 288, 293, 296], "ζ = 1": [48, 48, 51, 65, 65, 75, 75, 76, 76, 77, 80, 81, 81, 86, 86, 87, 87, 95, 109, 109, 119, 121, 121, 122, 124, 136, 136, 136, 137, 137, 138, 149, 149, 149, 155, 155, 157, 157, 157, 164, 164, 169, 169, 170, 171, 171, 171, 171, 172, 172, 173, 175, 175, 178, 180, 184, 188, 192, 192, 201, 202, 202, 204, 206, 207, 210, 210, 211, 212, 212, 213, 226, 229, 229, 229, 229, 234, 240, 240, 241, 242, 245, 252, 252, 276, 286, 287, 287, 287, 296]}, "(ζ, ζ, 0)": {"ζ = 0": [0, 0, 0, 68, 68, 68, 81, 81, 81, 82, 82, 84, 84, 84, 85, 85, 85, 100, 107, 107, 107, 116, 116, 116, 136, 136, 136, 139, 139, 139, 144, 144, 151, 151, 151, 154, 154, 154, 164, 164, 164, 164, 164, 164, 169, 169, 170, 170, 170, 173, 173, 181, 181, 181, 187, 190, 191, 191, 191, 202, 202, 202, 207, 207, 207, 213, 213, 213, 215, 218, 227, 227, 232, 232, 232, 237, 237, 237, 240, 240, 240, 241, 241, 241, 246, 289, 289, 289, 296, 296], "ζ = 1/2*": [35, 43, 51, 66, 67, 72, 74, 77, 80, 80, 80, 83, 84, 84, 84, 86, 86, 95, 108, 108, 113, 122, 124, 126, 127, 130, 131, 136, 138, 139, 141, 145, 148, 149, 151, 158, 158, 159, 159, 163, 167, 168, 169, 169, 170, 170, 171, 172, 173, 174, 175, 177, 178, 179, 182, 184, 184, 190, 190, 199, 201, 203, 205, 205, 207, 208, 209, 215, 216, 216, 222, 225, 225, 228, 232, 234, 237, 239, 239, 241, 241, 241, 245, 248, 271, 283, 288, 292, 292, 294], "ζ = 1": [48, 48, 51, 65, 65, 75, 75, 76, 76, 77, 80, 81, 81, 86, 86, 87, 87, 95, 109, 109, 119, 121, 121, 122, 124, 136, 136, 136, 137, 137, 138, 149, 149, 149, 155, 155, 157, 157, 157, 164, 164, 169, 169, 170, 171, 171, 171, 171, 172, 172, 173, 175, 175, 178, 180, 184, 188, 192, 192, 201, 202, 202, 204, 206, 207, 210, 210, 211, 212, 212, 213, 226, 229, 229, 229, 229, 234, 240, 240, 241, 242, 245, 252, 252, 276, 286, 287, 287, 287, 296]}, "(ζ, ζ, ζ)": {"ζ = 0": [0, 0, 0, 68, 68, 68, 81, 81, 81, 82, 82, 84, 84, 84, 85, 85, 85, 100, 107, 107, 107, 116, 116, 116, 136, 136, 136, 139, 139, 139, 144, 144, 151, 151, 151, 154, 154, 154, 164, 164, 164, 164, 164, 164, 169, 169, 170, 170, 170, 173, 173, 181, 181, 181, 187, 190, 191, 191, 191, 202, 202, 202, 207, 207, 207, 213, 213, 213, 215, 218, 227, 227, 232, 232, 232, 237, 237, 237, 240, 240, 240, 241, 241, 241, 246, 289, 289, 289, 296, 296], "ζ = 1/4*": [25, 25, 45, 65, 65, 71, 77, 77, 81, 81, 82, 83, 83, 83, 85, 85, 86, 97, 107, 107, 109, 119, 121, 121, 130, 134, 134, 135, 139, 139, 141, 141, 149, 151, 151, 157, 160, 160, 161, 161, 162, 167, 167, 167, 170, 170, 172, 172, 173, 174, 174, 180, 181, 181, 184, 187, 188, 188, 191, 199, 199, 201, 204, 209, 209, 215, 215, 215, 217, 217, 220, 220, 220, 234, 234, 236, 238, 238, 240, 240, 241, 241, 243, 243, 262, 286, 290, 290, 295, 295], "ζ = 1/2": [40, 40, 55, 60, 60, 75, 75, 76, 76, 82, 83, 83, 84, 84, 85, 85, 86, 94, 108, 108, 117, 124, 124, 124, 129, 130, 135, 135, 138, 138, 138, 143, 143, 149, 149, 158, 158, 158, 163, 167, 167, 169, 169, 170, 170, 171, 171, 171, 171, 174, 175, 175, 178, 178, 184, 184, 185, 186, 190, 197, 202, 202, 206, 206, 206, 212, 212, 215, 215, 217, 220, 220, 220, 234, 234, 236, 237, 237, 241, 241, 241, 242, 244, 244, 275, 277, 292, 292, 293, 293]}}, "density_of_states": {"bin_width_cm-1": 20, "percent_of_modes": [0, 1, 2, 7, 9, 4, 10, 9, 17, 7, 12, 9, 6, 1, 5]}, "mean_frequency_cm-1": 167, "mean_frequency_by_element_cm-1": {"La": 85, "Mg": 186, "P": 225}, "debye_temperature_of_the_mean_frequency_K": 320, "widest_gap_cm-1": 7, "branch_groups": [{"branches": 17, "range_cm-1": [0, 87], "kinetic_energy_percent": {"La": 86, "Mg": 13}}, {"branches": 1, "range_cm-1": [94, 100], "kinetic_energy_percent": {"La": 85, "Mg": 15}}, {"branches": 72, "range_cm-1": [107, 296], "kinetic_energy_percent": {"Mg": 93}}], "zero_point_energy_meV_per_atom": 31.0, "vibrational_free_energy_meV_per_atom": {"50 K": 31, "100 K": 27, "200 K": 8, "298 K": -21, "600 K": -155, "1000 K": -392}, "vibrational_entropy_J_per_K_mol_atoms": {"50 K": 3.2, "100 K": 11.0, "200 K": 24.3, "298 K": 33.4, "600 K": 50.3, "1000 K": 62.9}, "isochoric_heat_capacity_J_per_K_mol_atoms": {"50 K": 6.8, "100 K": 15.7, "200 K": 21.9, "298 K": 23.5, "600 K": 24.6, "1000 K": 24.8}, "isochoric_specific_heat_at_298_K_J_per_g_K": 0.495, "mean_on_site_force_constant_N_per_m": {"La": 67, "Mg": 53, "P": 97}, "rms_displacement_along_one_axis_at_298_K_Å": {"La": 0.104, "Mg": 0.116, "P": 0.11}, "rms_displacement_along_one_axis_at_0_K_Å": {"La": 0.04, "Mg": 0.064, "P": 0.054}}, "structure": {"cell": {"a": 14.628}, "sites": [["La", "24e", 0.2979, 0, 0], ["Mg", "4a", 0, 0, 0], ["Mg", "24d", 0, 0.25, 0.25], ["Mg", "32f", 0.1221, 0.1221, 0.1221], ["Mg", "32f", 0.3272, 0.3272, 0.3272], ["P", "4b", 0.5, 0.5, 0.5]], "relaxed_in": "r²SCAN", "starting_structure": "a measured one from the Crystallography Open Database"}, "ground_state": {"method": "r²SCAN", "program": "dft", "energy_above_hull_meV_per_atom": 0, "magnetic_order": "none"}, "notes_on_the_results": {"notes": ["The zone's boundary is listed only where a wave doubles the cell. The softest mode there has 78% of its kinetic energy on La and 17% on Mg, and moves the atoms mostly across the wavevector. P moves furthest."]}, "run_times": {"this_property": ["r²SCAN single point, 30 runs: from 25 s (30 atoms, 128 k-points) to 4.4 min (60 atoms, 64 k-points) on 16 vCPUs (AMD EPYC), summing to 91 min.", "phonopy, phonon spectrum and thermal properties from given force constants (30 atoms): 2 s on 4 vCPUs (AMD EPYC).", "phonopy, phonon density of states from given force constants (30 atoms): 2 s on 4 vCPUs (AMD EPYC).", "phonopy, phonon dispersion from given force constants (30 atoms): 2 s on 4 vCPUs (AMD EPYC).", "Together these used 24 vCPU-hours."]}}